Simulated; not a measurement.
{"material": "amorphous Si₆₅Al₁₈Ti₁₇ oxide", "family": "silicate glasses and oxynitrides", "design": {"base": "Si", "second": "Al", "second_percent": 18, "third": "Ti", "third_percent": 17, "fourth": null, "fourth_percent": 0, "nitrogen": 0}, "nominal_atomic_percent": {"Al": 6.19, "O": 65.64, "Si": 22.34, "Ti": 5.84}, "method": "One cell of this glass, which learned potentials quenched from the melt and DFT then relaxed. One cell's values scatter about the glass's. Springs kept the hot anions from pairing. So fast a quench leaves more disorder than a real glass has, and the composition may really crystallise or unmix. VASP then calculated the cells in r²SCAN+rVV10 at one k-point, without spin. A cell counts as relaxed if no force is over 0.15 eV/Å. A learned potential proposes how the ions follow a strain or a field, and directions in which it slides are pinned. That can leave one cell's modulus a fifth too high. The moduli are Voigt's averages, an upper bound. Neighbours are counted within 1.32 times the cation's usual distance to its three nearest anions, and their means are over the cations. The mean bond length averages each kind of bond's median. The formation energy is from the elements' crystals and molecules, whose runs had their own cutoff and k-meshes, with no correction. The electrons' responses are plain r²SCAN's. The spectrum is of independent electrons on a finer mesh, with the empty bands raised by HSE06's shift. Tauc's line is fitted where α is 30,000 to 200,000 per cm, and no gap is given where it ends well below the cells' lowest transitions. The index is at 633 nm, from ε∞ in a finite field, with that spectrum's dispersion.", "check_against_measurements": {"summary": "Against measurements on dense films and bulk glasses of oxides and oxynitrides, this method's mean error, and its root-mean-square error in a change, were: density 1% low and 5% (45 cases); Young's modulus 18% low and 21% (29 cases); index 1% high and 3% (34 cases); dielectric constant κ 3% low and 37% (76 cases); Tauc gap 13% low and 23% (31 cases, and 1 with no value). Over amorphous materials of all sorts, they were 1% high and 2% for 50 bond lengths, and 1% high and 13% for 53 coordination numbers. No formation energy or thermal conductivity was compared.", "properties": {"density": {"bar": "met", "least_change_taken_as_resolved": "12%"}, "Young's modulus": {"bar": "missed, with an error in a change of 21% (23% among films), against a bar of 11% and 64% for predicting no change", "least_change_taken_as_resolved": "26%"}, "refractive index": {"bar": "missed, with an error in a change of 4.1% among films, against a bar of 3.5% and 19% for predicting no change", "least_change_taken_as_resolved": "7%"}, "dielectric constant κ": {"bar": "missed, with an error in a change of 37% (45% among films), against a bar of 15% and 90% for predicting no change", "least_change_taken_as_resolved": "45%"}, "Tauc gap": {"bar": "missed, with an error in a change of 23%, against a bar of 9% and 39% for predicting no change", "least_change_taken_as_resolved": "26%"}, "mean bond length": {"bar": "missed, with an error in a change of 2.7% among films, against a bar of 2% and 22% for predicting no change", "least_change_taken_as_resolved": "4%"}, "mean coordination number": {"bar": "missed, with an error in a change of 13% (15% among films), against a bar of 10% and 69% for predicting no change", "least_change_taken_as_resolved": "17%"}}}, "atoms_in_the_cell": {"Al": 6, "O": 65, "Si": 22, "Ti": 6}, "density_g_per_cm3": 2.401, "youngs_modulus_gpa": 72.675, "mean_coordination": 4.118, "mean_bond_length_angstrom": 1.679, "formation_energy_ev_per_atom": -3.048, "static_dielectric_constant": 4.911, "refractive_index": 1.578, "tauc_gap_ev": 5.004, "bulk_modulus_gpa": 50.601, "shear_modulus_gpa": 28.825, "electronic_dielectric_constant": 2.442, "hse06_gap_between_levels_at_gamma_ev": 5.024, "failures": [], "structure_from_the_learned_potential": {"cubic_cell_side_angstrom": 11.315, "positions_angstrom": {"Al": [[5.452, 9.586, 1.294], [8.301, 0.622, 5.85], [0.019, 7.663, 4.942], [6.96, 7.484, 8.62], [6.809, 4.92, 1.847], [5.67, 0.752, 10.101]], "O": [[0.773, 10.301, 7.951], [5.438, 10.767, 8.866], [0.445, 8.807, 10.437], [4.356, 8.631, 0.204], [5.314, 1.492, 6.82], [4.779, 3.598, 5.275], [0.827, 2.658, 4.287], [9.059, 6.368, 6.668], [2.199, 7.396, 2.761], [8.501, 8.27, 8.404], [0.274, 0.537, 0.097], [8.319, 5.592, 2.356], [0.229, 2.96, 9.365], [7.692, 1.811, 1.753], [2.846, 10.172, 3.841], [4.306, 1.734, 9.85], [0.158, 7.066, 1.108], [7.148, 1.52, 10.474], [1.071, 0.246, 5.344], [2.983, 1.845, 5.701], [3.221, 9.689, 9.477], [5.446, 4.068, 9.593], [7.843, 10.496, 1.79], [7.499, 4.407, 6.347], [7.502, 6.491, 4.627], [2.926, 3.875, 10.238], [9.498, 2.525, 11.256], [0.821, 2.976, 1.133], [0.03, 9.643, 1.562], [3.735, 3.336, 7.761], [9.848, 11.227, 6.333], [9.948, 0.569, 2.162], [8.148, 1.976, 6.902], [7.291, 3.957, 0.195], [8.152, 0.663, 4.113], [5.675, 5.982, 1.062], [10.655, 6.795, 8.648], [10.596, 8.369, 6.511], [3.256, 3.272, 3.008], [0.349, 9.438, 4.513], [0.953, 4.908, 7.655], [5.777, 4.136, 2.965], [0.724, 2.331, 6.924], [4.664, 10.216, 5.653], [5.295, 10.75, 11.239], [6.497, 6.757, 7.125], [7.953, 3.884, 8.904], [5.712, 8.374, 9.481], [7.216, 10.732, 6.506], [1.272, 5.865, 10.055], [3.906, 6.313, 10.236], [1.589, 6.984, 5.208], [3.638, 5.55, 4.063], [8.438, 8.204, 2.864], [9.948, 3.806, 7.352], [6.758, 8.474, 0.813], [1.08, 0.261, 2.723], [1.763, 7.542, 8.136], [4.035, 7.986, 4.559], [6.929, 6.181, 9.931], [9.358, 8.585, 0.387], [5.211, 9.808, 2.963], [2.422, 5.526, 0.96], [0.841, 5.143, 2.881], [10.157, 6.784, 4.071]], "Si": [[0.857, 6.253, 8.554], [8.171, 8.908, 1.458], [10.978, 8.479, 0.496], [4.096, 3.217, 9.341], [0.121, 3.512, 7.844], [4.282, 9.541, 4.241], [1.36, 6.324, 1.893], [4.418, 4.154, 3.79], [8.365, 3.471, 7.351], [7.934, 2.363, 0.25], [1.362, 10.626, 3.987], [7.548, 6.018, 6.164], [9.654, 7.508, 7.609], [6.917, 4.543, 9.924], [1.399, 1.876, 5.561], [2.668, 5.394, 10.694], [11.297, 11.254, 1.568], [8.377, 0.545, 2.551], [2.858, 6.944, 4.212], [4.231, 2.608, 6.399], [4.748, 9.609, 10.033], [8.656, 6.704, 3.479]], "Ti": [[1.582, 9.107, 9.057], [5.351, 7.056, 11.065], [1.478, 3.459, 2.772], [11.206, 10.241, 6.38], [11.266, 2.309, 11.033], [5.591, 11.028, 6.959]]}}, "structure_relaxed_by_dft": {"cubic_cell_side_angstrom": 11.338, "positions_angstrom": {"Al": [[5.402, 9.6, 1.298], [8.339, 0.635, 5.888], [0.004, 7.692, 4.946], [6.972, 7.5, 8.653], [6.827, 4.929, 1.85], [5.671, 0.743, 10.14]], "O": [[0.813, 10.314, 7.932], [5.479, 10.776, 8.902], [0.432, 8.815, 10.445], [4.339, 8.638, 0.197], [5.309, 1.457, 6.793], [4.776, 3.57, 5.247], [0.812, 2.65, 4.254], [9.066, 6.386, 6.684], [2.23, 7.399, 2.749], [8.514, 8.285, 8.424], [0.289, 0.545, 0.08], [8.335, 5.584, 2.38], [0.249, 2.966, 9.369], [7.761, 1.836, 1.785], [2.852, 10.168, 3.961], [4.321, 1.728, 9.833], [0.171, 7.092, 1.108], [7.138, 1.516, 10.541], [1.033, 0.258, 5.321], [2.958, 1.848, 5.716], [3.229, 9.715, 9.486], [5.455, 4.073, 9.642], [7.973, 10.541, 1.818], [7.509, 4.422, 6.376], [7.505, 6.499, 4.645], [2.935, 3.875, 10.232], [9.51, 2.526, 11.253], [0.8, 3.005, 1.108], [11.313, 9.675, 1.545], [3.785, 3.347, 7.754], [9.875, 11.265, 6.412], [10.049, 0.643, 2.206], [8.153, 1.988, 6.936], [7.306, 3.968, 0.209], [8.239, 0.685, 4.147], [5.722, 6.03, 1.074], [10.677, 6.809, 8.648], [10.607, 8.394, 6.517], [3.239, 3.271, 2.986], [0.328, 9.46, 4.509], [0.956, 4.925, 7.661], [5.756, 4.143, 2.929], [0.695, 2.353, 6.903], [4.721, 10.169, 5.698], [5.263, 10.774, 11.275], [6.508, 6.77, 7.158], [7.957, 3.893, 8.936], [5.719, 8.385, 9.514], [7.249, 10.757, 6.52], [1.276, 5.876, 10.065], [3.915, 6.315, 10.274], [1.585, 7.027, 5.201], [3.614, 5.532, 4.076], [8.408, 8.205, 2.863], [9.958, 3.831, 7.386], [6.756, 8.562, 0.812], [1.159, 0.209, 2.684], [1.765, 7.567, 8.157], [4.069, 7.963, 4.552], [6.931, 6.195, 9.961], [9.355, 8.558, 0.388], [5.194, 9.831, 2.974], [2.407, 5.509, 0.954], [0.841, 5.165, 2.896], [10.156, 6.82, 4.079]], "Si": [[0.86, 6.272, 8.564], [8.184, 8.946, 1.466], [10.98, 8.492, 0.486], [4.115, 3.22, 9.342], [0.119, 3.528, 7.851], [4.302, 9.529, 4.277], [1.363, 6.334, 1.891], [4.403, 4.145, 3.77], [8.377, 3.488, 7.382], [7.951, 2.372, 0.267], [1.365, 10.634, 3.993], [7.553, 6.033, 6.186], [9.669, 7.53, 7.618], [6.928, 4.555, 9.961], [1.373, 1.882, 5.546], [2.667, 5.389, 10.707], [0.009, 11.288, 1.559], [8.47, 0.576, 2.58], [2.863, 6.946, 4.216], [4.233, 2.593, 6.387], [4.753, 9.626, 10.053], [8.656, 6.717, 3.491]], "Ti": [[1.584, 9.129, 9.074], [5.354, 7.073, 11.087], [1.461, 3.475, 2.753], [11.23, 10.264, 6.391], [11.281, 2.314, 11.037], [5.623, 11.03, 6.988]]}}, "run_times": ["melt and quench on the learned potential PET-MAD-S 1.6, 3 runs (99 atoms): 3,464 to 3,537 s each on 4 vCPUs (Intel Xeon).", "r²SCAN+rVV10 relaxation in VASP, 6 runs (96 to 99 atoms): 254 to 1,454 s each on 16 vCPUs (AMD EPYC, Intel Xeon).", "r²SCAN response to a field in VASP, 4 runs (96 to 99 atoms): 727 to 1,681 s each on 16 vCPUs (AMD EPYC, Intel Xeon).", "r²SCAN response to a field in VASP (again, by damped steps, as the Born charges had missed their sum rule), 2 runs (99 atoms): 2,390 to 2,417 s each on 16 vCPUs (AMD EPYC).", "r²SCAN+rVV10 force constants in VASP, 4 runs (96 to 99 atoms): 540 to 867 s each on 16 vCPUs (AMD EPYC, Intel Xeon).", "r²SCAN+rVV10 elastic constants in VASP, 6 runs (96 to 99 atoms): 731 to 1,269 s each on 16 vCPUs (AMD EPYC, Intel Xeon).", "HSE06 levels in VASP, 4 runs (96 to 99 atoms): 133 to 171 s each on 16 vCPUs (AMD EPYC, Intel Xeon).", "r²SCAN optical spectrum in VASP, 4 runs (96 to 99 atoms): 249 to 746 s each on 16 vCPUs (AMD EPYC, Intel Xeon).", "melt and quench on the learned potential PET-MAD-S 1.6 (with VASP's single points, to correct its pressure), 3 runs (96 to 99 atoms): 3,889 to 7,212 s each on 4 vCPUs (AMD EPYC)."]}